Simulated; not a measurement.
{"formula": "Cs2MoS4", "space_group": "Pnma", "property": "Bader charges", "method": {"name": "r²SCAN+rVV10, with Bader's analysis of the density", "program": "our DFT code", "known_error": "In our tests on over 100 crystals, our DFT code's and VASP's mean charges of an element differed by 0.01 e in the median, and by about 0.3 e at most, in perchlorates, where our DFT code's match a calculation with all the electrons."}, "notes": ["A Bader charge is not an oxidation state: in a salt it's usually smaller, and in an alloy it also counts how the atoms share the space.", "Our own script averages the atoms' charges, and gives any maximum of the density on a bond between two like atoms of a non-metal or metalloid to those atoms.", "The remaining notes are on the crystal's structure and ground state.", "The gap in r²SCAN+rVV10 is typically 20 to 30% too narrow, by our tests."], "values": {"mean_charges_e": {"Cs": 0.83, "Mo": 1.62, "S": -0.82}, "mean_basin_volumes_Å3": {"Cs": 37.2, "Mo": 14.5, "S": 35.0}}, "structure": {"cell": {"a": 10.013, "b": 7.2, "c": 12.705}, "sites": [["Cs", "4c", 0.0377, 0.25, 0.168], ["Cs", "4c", 0.3405, 0.25, 0.8962], ["Mo", "4c", 0.2507, 0.25, 0.5786], ["S", "4c", 0.209, 0.25, 0.4097], ["S", "4c", 0.467, 0.25, 0.6073], ["S", "8d", 0.1611, 0.0034, 0.6492]], "relaxed_in": "r²SCAN+rVV10", "starting_structure": "a measured one from the Crystallography Open Database"}, "ground_state": {"method": "r²SCAN+rVV10", "program": "our DFT code", "energy_above_hull_meV_per_atom": 0, "magnetic_order": "none"}, "run_times": {"this_property": ["Our DFT code, r²SCAN+rVV10 single point with Bader charges (28 atoms, 54 k-points): 28 s on 16 vCPUs (AMD EPYC)."]}}